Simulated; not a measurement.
{"formula": "ZnS", "space_group": "P6_3mc", "property": "dielectric response", "method": {"name": "r²SCAN perturbation theory, at 0 K", "program": "dft", "known_error": "In our tests against measurements, in r²SCAN, electronic permittivities of main-group and closed-shell compounds were typically 4% too high (65 crystals), and static ones under 20 were 4% off (85, mostly measured at room temperature)."}, "notes": ["The indices and the reflectance, at normal incidence, hold well below the gap and above the vibrations, and the polarisability is by Clausius and Mossotti's relation. A single permittivity is a mean over directions, and the single index and the reflectance follow from the mean electronic permittivity. The principal indices are listed lowest first, and the birefringence is their spread.", "Tensors have x along a and y in the plane of a and b, and a Born tensor is that of the atom at its site's listed position, with a row for each direction of the field. An element's sites are numbered in the structure's order.", "The listed frequencies are harmonic, at Γ and transverse, with each degenerate set given once. Stability away from Γ wasn't calculated.", "The static permittivity is for a cell that keeps its shape, so it leaves out any part from a piezoelectric strain.", "The remaining notes are on the crystal's structure and ground state.", "The gap in r²SCAN is typically 20 to 30% too narrow, by our tests."], "caution": "Some of these results are doubtful; see the notes after them.", "structure": {"cell": {"a": 3.811, "c": 62.244}, "sites": [["Zn", "2a", 0, 0, 0], ["Zn", "2a", 0, 0, 0.15], ["Zn", "2a", 0, 0, 0.2999], ["Zn", "2b", "1/3", "2/3", 0.05], ["Zn", "2b", "1/3", "2/3", 0.1999], ["Zn", "2b", "1/3", "2/3", 0.3499], ["Zn", "2b", "1/3", "2/3", 0.45], ["Zn", "2b", "1/3", "2/3", 0.6], ["Zn", "2b", "1/3", "2/3", 0.7499], ["Zn", "2b", "1/3", "2/3", 0.9], ["S", "2a", 0, 0, 0.0375], ["S", "2a", 0, 0, 0.1874], ["S", "2a", 0, 0, 0.3374], ["S", "2b", "1/3", "2/3", 0.0875], ["S", "2b", "1/3", "2/3", 0.2374], ["S", "2b", "1/3", "2/3", 0.3874], ["S", "2b", "1/3", "2/3", 0.4875], ["S", "2b", "1/3", "2/3", 0.6375], ["S", "2b", "1/3", "2/3", 0.7874], ["S", "2b", "1/3", "2/3", 0.9375]], "relaxed_in": "r²SCAN", "starting_structure": "a calculated one from the Materials Project"}, "values": {"static_permittivity": 8.52, "electronic_permittivity": 5.43, "ionic_permittivity": 3.09, "refractive_index": 2.33, "principal_refractive_indices": [2.329, 2.329, 2.331], "birefringence": 0.002, "reflectance_below_the_gap": 0.16, "electronic_polarisability_Å3_per_formula_unit": 5.57, "static_permittivity_tensor": [[8.51, 0, 0], [0, 8.51, 0], [0, 0, 8.54]], "electronic_permittivity_tensor": [[5.43, 0, 0], [0, 5.43, 0], [0, 0, 5.43]], "born_charges_e": [{"site": "Zn1", "mean": 1.99}, {"site": "Zn2", "mean": 1.99}, {"site": "Zn3", "mean": 1.99}, {"site": "Zn4", "mean": 1.99}, {"site": "Zn5", "mean": 1.99}, {"site": "Zn6", "mean": 1.99}, {"site": "Zn7", "mean": 1.98, "tensor": [[1.95, 0, 0], [0, 1.95, 0], [0, 0, 2.02]]}, {"site": "Zn8", "mean": 1.99}, {"site": "Zn9", "mean": 1.99}, {"site": "Zn10", "mean": 1.98, "tensor": [[1.97, 0, 0], [0, 1.97, 0], [0, 0, 1.99]]}, {"site": "S1", "mean": -1.99}, {"site": "S2", "mean": -1.99}, {"site": "S3", "mean": -1.99}, {"site": "S4", "mean": -1.99}, {"site": "S5", "mean": -1.99}, {"site": "S6", "mean": -1.98, "tensor": [[-1.97, 0, 0], [0, -1.97, 0], [0, 0, -2.01]]}, {"site": "S7", "mean": -1.98}, {"site": "S8", "mean": -1.99}, {"site": "S9", "mean": -1.99}, {"site": "S10", "mean": -1.98, "tensor": [[-1.97, 0, 0], [0, -1.97, 0], [0, 0, -2.01]]}], "infrared_active_frequencies_cm-1": [28, 28, 50, 50, 62, 63, 63, 63, 70, 70, 72, 118, 119, 161, 162, 188, 188, 196, 273, 273, 274, 275, 278, 279, 282, 284, 286, 287, 288, 338, 338, 338, 339, 339, 340, 340, 342, 342], "permittivity_that_each_adds": [0.0, 0.0, 0.0, 0.0, 0.0, 0.0, 0.0, 0.0, 0.0, 0.0, 0.0, 0.0, 0.0, 0.0, 0.0, 0.0, 0.0, 0.0, 1.04, 2.03, 0.01, 0.01, 0.0, 0.0, 0.0, 0.0, 0.0, 0.0, 0.0, 0.0, 0.0, 0.0, 0.0, 0.0, 0.0, 0.0, 0.0, 0.0], "other_optical_frequencies_cm-1": [14, 15, 32, 32, 40, 40, 57, 58, 67, 68, 72, 72, 92, 92, 142, 142, 177, 177, 194, 194, 273, 274, 276, 277, 280, 281, 284, 286, 287, 288, 338, 338, 338, 338, 339, 340, 341, 341, 342, 342], "highest_polar_longitudinal_frequency_cm-1": 342}, "measured": ["Measured on ZnS (phase not stated): electronic permittivity 5.13.", "Measured on ZnS (zincblende, F-43m): electronic permittivity 5.14.", "Measured on ZnS (phase not stated): electronic permittivity 5.07 (300 K).", "Measured on ZnS (F-43m): highest zone-centre phonon 278 cm⁻¹ (at 16 K, by Raman scattering).", "Measured on ZnS (F-43m): highest zone-centre phonon 276.9 cm⁻¹ (inelastic neutron scattering at room temperature).", "Measured on ZnS (F-43m): refractive index 2.26 (infrared ATR crystal).", "Measured on ZnS (zincblende, F-43m): refractive index 2.36 (single crystal, n0).", "Measured on ZnS (phase not stated): refractive index 2.26 (below the gap).", "Measured on ZnS (wurtzite, P63mc): size of the birefringence 0.004 (single crystal, at 1400 nm).", "Measured on ZnS (wurtzite, P63mc): size of the birefringence 0.02.", "Measured on ZnS (β, F-43m): static permittivity 8.6 (300 K).", "Measured on ZnS (F-43m): static permittivity 8.9 (300 K, oscillator fit to infrared reflectivity).", "Measured on ZnS (phase not stated): static permittivity 8.4 (low frequency).", "Measured on ZnS (cubic, F-43m): zone-centre LO phonon 43.2 meV.", "Measured on ZnS (phase not stated): zone-centre LO phonon 10.47 THz.", "Measured on ZnS (phase not stated): zone-centre LO phonon 347 cm⁻¹."], "ground_state": {"method": "r²SCAN", "program": "dft", "energy_above_hull_meV_per_atom": 0, "magnetic_order": "none"}, "notes_on_the_results": {"notes": ["The k-mesh may be coarse for the vibrations. It wasn't refined further, since a small error in their forces would change the static permittivity by under 4%.", "Of the 3.09 that the ions add to the mean permittivity, 2.03 comes from the vibration at 273 cm⁻¹ (kinetic energy 67% S and 33% Zn) and 1.04 from that at 273 cm⁻¹ (67% S and 33% Zn). The polar vibrations' mean frequency, weighted by what each adds and taken over inverse squares, is 273 cm⁻¹.", "The lowest optical vibration's kinetic energy is 67% Zn and 33% S, and the highest one's 68% S and 32% Zn.", "The lowest frequency is too near zero to tell whether the crystal would distort, since for such a vibration a real one under 20 cm⁻¹ can't be told from an imaginary one."]}, "run_times": {"this_property": ["r²SCAN DFPT Γ-point phonons, permittivity and Born charges with their ground state (40 atoms, 49 k-points, further k-points of its own for the field's response): 12 min on 16 vCPUs (AMD EPYC)."]}}